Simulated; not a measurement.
{"formula": "MgAl2Si6O16", "space_group": "P1", "property": "band gap", "method": {"name": "HSE06, without phonons or spin–orbit coupling, but for the values that name the coupling", "program": "dft"}, "notes": ["Coordinates of k are in the reciprocal axes of the conventional cell."], "values": {"band_gap_eV": 6.67, "gap_type": "direct", "valence_top_at": "Γ", "conduction_bottom_at": "Γ", "least_direct_gap_eV": 6.67, "band_gap_with_spin_orbit_eV": 6.67}, "structure": {"cell": {"a": 5.103, "b": 8.197, "c": 8.265, "alpha": 88.02, "beta": 89.12, "gamma": 85.61}, "sites": [["Mg", "1a", -0.0093, -0.0064, 0.0057], ["Al", "1a", 0.0727, 0.0368, 0.6625], ["Al", "1a", 0.7637, 0.7348, 0.1913], ["Si", "1a", 0.1948, 0.4015, 0.5255], ["Si", "1a", 0.2683, 0.2539, 0.189], ["Si", "1a", 0.267, 0.8916, 0.3342], ["Si", "1a", 0.5765, 0.8895, 0.831], ["Si", "1a", 0.7009, 0.5427, 0.6767], ["Si", "1a", 0.765, 0.3877, 0.029], ["O", "1a", 0.0564, 0.8386, 0.2008], ["O", "1a", 0.1326, 0.2325, 0.6097], ["O", "1a", 0.1253, 0.9094, 0.5055], ["O", "1a", 0.2293, 0.3823, 0.3297], ["O", "1a", 0.2721, 0.9643, 0.8332], ["O", "1a", 0.343, 0.071, 0.2556], ["O", "1a", 0.4622, 0.464, 0.593], ["O", "1a", 0.4892, 0.3058, 0.0601], ["O", "1a", 0.5293, 0.7732, 0.3385], ["O", "1a", 0.6112, 0.7278, 0.7257], ["O", "1a", 0.6708, 0.8537, 0.0152], ["O", "1a", 0.7875, 0.4357, 0.8398], ["O", "1a", 0.7772, 0.0251, 0.7731], ["O", "1a", 0.8087, 0.5334, 0.1419], ["O", "1a", 0.9533, 0.5393, 0.5555], ["O", "1a", 0.9974, 0.2367, 0.0783]], "relaxed_in": "r²SCAN", "starting_structure": "a calculated one from the Alexandria database"}, "ground_state": {"method": "r²SCAN", "program": "dft", "energy_above_hull_meV_per_atom": 57, "band_gap_eV": 5.51, "magnetic_order": "none"}, "notes_on_the_results": {"notes": ["The valence bands are as high at the zone-boundary point k = (0, 0, 0.5), to within 0.01 eV.", "Spin–orbit coupling doesn't change the gap in r²SCAN on this structure, and so is taken not to change HSE06's."], "on_the_method": {"known_error": "In our tests on 19 crystals other than halides to which it gave over 6 eV, HSE06 missed the measured gap, mostly an edge of absorption, by 0.65 eV on average, and was usually too narrow."}}, "run_times": {"this_property": ["HSE06 single point with band energies (25 atoms, 18 k-points, bands at 8 k-points): 47 s on 16 vCPUs (AMD EPYC).", "r²SCAN+SOC single point with band energies (25 atoms, 32 k-points, with a search for the band edges over many further k-points): 1.9 min on 16 vCPUs (AMD EPYC).", "Together these used 44 vCPU-minutes.", "Of these, the runs added for a study of the band edges with spin–orbit coupling (methods run: r²SCAN+SOC) used 31 vCPU-minutes.", "A calculation may also rest on runs that weren't added for it."]}}